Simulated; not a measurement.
{"formula": "Tl2Ag2USe4", "space_group": "C2/m", "property": "magnetic ground state among collinear orders", "method": {"name": "r²SCAN+rVV10", "program": "dft", "known_error": "On compounds of Ce, Yb and the actinides in our tests, it told rightly whether a magnet has a net moment or is an antiferromagnet in 29 of 41, and gave moments to 30 of 43 that have no magnetic order. Its competing phases and elements may have used any of our builds. Put on one zero, their energies agreed within 0.13 meV per atom in nine of ten, but about one magnetic run in fifty ended in another state."}, "notes": ["The moments are spins alone, and a site's is that within a sphere whose radius is about 0.4 of its atom's shortest bond.", "A label such as Se1 counts that element's sites, in the structure's order.", "The values with spin–orbit coupling rest on a further run, with no atom moved and the spins started along c. All the others leave it out. A small change in an actinide's spin doesn't show that the coupling matters little.", "A crystal with this formula and space group has been made, but this one began from another, predicted structure, and needn't have the same arrangement of atoms.", "A partly filled 5f shell has several states in r²SCAN, and a calculation can end in one that is up to 0.1 eV per atom above the lowest, with another gap and another ranking of the magnetic orders.", "The moments on uranium are the spins alone, without the orbital moment, which opposes the spin and is usually as large or larger. The real moments on uranium, and their order, may be quite different, or they may vanish.", "The fillings of the 5f orbitals in these states weren't compared, so some of the difference between them may not be a coupling of the spins.", "r²SCAN puts the filled 5f levels of uranium too high and the empty ones too low, so the real gap may be much wider than r²SCAN's.", "With spin–orbit coupling a gap in r²SCAN+rVV10 is usually too narrow, so it needn't be nearer the real one than the gap without."], "caution": "Some of these results are doubtful; see the notes after them.", "values": {"magnetic_order": "antiferromagnetic", "kind_of_order_is_decided_in_this_method": true, "net_moment_μB_per_formula_unit": 0.0, "site_moments_μB": {"U": [2.01, -2.01], "Se1": [0.04, -0.04]}, "with_spin_orbit": {"sizes_of_spin_moments_μB": {"U": 1.85}}, "without_it_on_the_same_k_points": {"sizes_of_spin_moments_μB": {"U": 2.01}}, "list_of_orders": [{"order": "the ground state's order (spins opposed in all of the U–U pairs at 4.21 Å, none at 7.87 Å and half at 7.94 Å)", "energy_meV_per_magnetic_atom": -19.5}, {"order": "spins opposed in all of the U–U pairs at 4.21 Å, all at 7.87 Å and half at 7.94 Å", "energy_meV_per_magnetic_atom": -19.4}, {"order": "spins opposed in all of the U–U pairs at 4.21 Å, half at 7.87 Å and half at 7.94 Å", "energy_meV_per_magnetic_atom": -18.2}, {"order": "parallel spins", "energy_meV_per_magnetic_atom": 0}]}, "structure": {"cell": {"a": 15.281, "b": 4.238, "c": 7.852, "beta": 111.31}, "sites": [["Tl", "4i", 0.135, 0, 0.5756], ["Ag", "4i", 0.3174, 0, 0.0162], ["U", "2a", 0, 0, 0], ["Se", "4i", 0.1969, 0, 0.2064], ["Se", "4i", 0.4926, 0, 0.2426]], "relaxed_in": "r²SCAN+rVV10", "starting_structure": "a calculated one from the Alexandria database"}, "ground_state": {"method": "r²SCAN+rVV10", "program": "dft", "energy_above_hull_meV_per_atom": 14}, "notes_on_the_results": {"notes": ["By their coarse meshes of k-points, the list's energies can be several meV off.", "The crystal lies 14 meV per atom above another structure of this formula, a measured one (COD 4325666) in space group C2/m too but with its atoms arranged differently.", "Spins are opposed in all of the U–U pairs at 4.24 Å. The spins form alternating (110) layers, 4.1 Å apart.", "This is the lowest state found from eight collinear starts. The list's distances and energies, per U, are from rougher runs with fewer k-points, on the structure relaxed from parallel spins. With the two compared states relaxed and with the full k-points, this state lies 20 meV per U below parallel spins. The list leaves out further states, from +2.5 up. In the list, the state at 0 is a metal.", "The ground state's band edges weren't searched for again with spin–orbit coupling, so its gap with that may be too wide."]}}